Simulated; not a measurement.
{"formula": "Ba4PtAg", "space_group": "P4/mmm", "property": "optical response and colour of a metal", "method": {"name": "r²SCAN", "program": "dft", "known_error": "In our tests on 21 metals, its reflectance near 633 nm missed the measured one by 4 percentage points in the median, but by 19 to 28 in copper, TiN and AuAl₂, and in an earlier test by 38 in VN."}, "notes": ["The spectrum is that of independent particles, without local fields or spin–orbit coupling. The free electrons' damping isn't calculated, but taken as 0.1 eV. The transitions between bands are smeared by 0.1 eV, and their lifetimes, which would smooth peaks and dips, are left out.", "A reflectance is a flat surface's at normal incidence, and the colour is that of its mirror reflection in daylight. They and ε are means over polarisations. The film is free-standing and has that mean ε, and the sunlight is AM1.5G. The sphere is far smaller than the wavelength, and a value for a range is a mean over photon energy. The dip is the lowest clear local minimum from 390 to 750 nm, and its place is only rough.", "The lowest plasmon is taken as the first energy at which ε₁ rises through zero with an ε₂ under 2, or under 5 if that zero is sharp. The strongest peak of energy loss can lie far higher."], "structure": {"cell": {"a": 5.541, "c": 7.916}, "sites": [["Ba", "4i", 0, 0.5, 0.236], ["Pt", "1a", 0, 0, 0], ["Ag", "1d", 0.5, 0.5, 0.5]], "relaxed_in": "r²SCAN", "starting_structure": "a calculated one from the Alexandria database"}, "values": {"unscreened_plasma_energy_of_free_electrons_eV": 2.81, "least_unscreened_plasma_energy_over_polarisations_eV": 2.74, "polarisation_of_plasmon_and_onset": "none, as they are those of the mean ε", "lowest_plasmon_eV": 2.43, "interband_onset_eV": null, "width_of_clear_window_above_plasmon_eV": 0.0, "reflectance_percent": {"450 nm": 11, "550 nm": 42, "633 nm": 61, "650 nm": 64}, "permittivity_at_633_nm": {"ε1": -4.4, "ε2": 3.7}, "dip_in_reflectance": {"wavelength_nm": 470, "reflectance_percent": 7}, "interband_ε2": {"0.5 eV": 39, "0.75 eV": 29, "1 eV": 30, "1.25 eV": 23, "1.5 eV": 10, "2 eV": 3.4, "3 eV": 4.2, "5 eV": 3.1}, "plasmonic_quality_−ε1/ε2_at_633_nm": 1.2, "colour_CIELAB": {"L*": 71, "a*": 14, "b*": 49, "C*": 51}, "sunlight_absorbed_by_an_opaque_piece_percent": 45, "daylight_through_a_10_nm_film_percent": 76, "width_of_hyperbolic_range_eV": 0.0, "absorption_of_a_small_sphere_in_water_um2_per_um3": {"400 to 700 nm": 34, "700 to 1350 nm": 7.4}, "mean_interband_ε2_from_800_to_2500_nm": 26}, "ground_state": {"method": "r²SCAN", "program": "dft", "energy_above_hull_meV_per_atom": 71, "magnetic_order": "none"}, "notes_on_the_results": {"notes": ["The free electrons' plasma energy is 2.81 eV (2.7 across c and 3.0 along c). With the transitions between bands, the lowest plasmon lies at 2.43 eV, where the mean ε₁ rises through zero and ε₂, with the free electrons' part, is 1.9. By axis, the lowest plasmons are: 2.44 eV (a zero at 0.92 eV is too damped) across c and 7.96 eV (a zero at 2.43 eV is too damped) along c.", "Up to 8 eV, the mean ε₂ of the transitions between bands has local peaks of 9.4 at 3.4 eV and 4.1 at 5.6 eV. It is already over 1 at 0.3 eV, the lowest energy that is looked at, so no onset is given. It is over 1 at the plasmon, so no clear window, in which it would stay under 1, opens there.", "At 633 nm, depending on the polarisation, it reflects 63% across c and 56% along c, a contrast of 7 points.", "Between 0.5 and 5 eV, a small sphere of it in water absorbs with its most prominent peak at 2.13 eV, where its cross-section for each volume is 79 μm² per μm³ and ε is −3.1 + 2.6i for the polarisation that absorbs most. The sphere's plasmon needs ε₁ near −3.5 and a small ε₂.", "From 5.21 eV to 5.53 eV, ε₁ is negative for one polarisation and positive for another, and that is the widest of several such stretches. But to count as hyperbolic it has to be larger in size than ε₂ in both, and no such range is 0.05 eV wide. Within that stretch it comes nearest at 5.44 eV, where ε is 0.32 + 3.8i across c and −0.31 + 3.7i along c."]}, "run_times": {"this_property": ["r²SCAN single point with independent-particle optics (6 atoms, 256 k-points, 129 bands, k·p interpolation between the k-points): 88 s on 4 vCPUs (Intel Xeon)."]}}